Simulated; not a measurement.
{"formula": "Sc2MnAl", "space_group": "P4/mmm", "property": "Bader charges", "method": {"name": "r²SCAN, with Bader's analysis of the density", "program": "our DFT code", "known_error": "In our tests on over 100 crystals, our DFT code's and VASP's mean charges of an element differed by 0.01 e in the median, and by about 0.3 e at most, in perchlorates, where our DFT code's match a calculation with all the electrons."}, "notes": ["A Bader charge is not an oxidation state: in a salt it's usually smaller, and in an alloy it also counts how the atoms share the space.", "Our own script averages the atoms' charges, and gives any maximum of the density on a bond between two like atoms of a non-metal or metalloid to those atoms.", "Electrons between the atoms, as in an electride, count as an atom's unless the density has a maximum there.", "The remaining notes are on the crystal's structure and ground state.", "r²SCAN can give a metal moments that are too large, or that the real one lacks, and can choose the wrong order."], "caution": "The crystal's structure or ground state is in some doubt; see the notes after the results.", "structure": {"cell": {"a": 3.403, "c": 6.692}, "sites": [["Sc", "2g", 0, 0, 0.2442], ["Mn", "1c", 0.5, 0.5, 0], ["Al", "1d", 0.5, 0.5, 0.5]], "relaxed_in": "r²SCAN", "starting_structure": "a calculated one from the Alexandria database"}, "values": {"mean_charges_e": {"Sc": 1.31, "Mn": -1.29, "Al": -1.33}, "mean_basin_volumes_Å3": {"Sc": 12.7, "Mn": 25.2, "Al": 26.8}}, "ground_state": {"method": "r²SCAN", "program": "our DFT code", "energy_above_hull_meV_per_atom": 37, "magnetic_order": "ferromagnetic", "kind_of_order_is_decided_in_this_method": false}, "notes_on_the_results": {"notes": ["The remaining notes are on the crystal's structure and ground state.", "The magnetic order is undecided, since the lowest states are too close to rank with confidence."]}, "run_times": {"this_property": ["Our DFT code, r²SCAN single point with Bader charges (4 atoms, 2,700 k-points, spin-polarised): 75 s on 4 vCPUs (Intel Xeon)."]}}